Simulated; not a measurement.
{"series": "Wet etching of Si(BH₃⁻)(SiH₃)(OH)–SiH₃, with 3 further water molecules", "what_changes": "the etchant", "about": "These values are gathered from the members' own records, and the series may have further members that aren't given here. A pair of members is compared in the methods that have both. The methods disagree on it if two put it in opposite orders, each by more than any stated margin, and it's otherwise too close to tell if one is within that margin. Signs are counted likewise. A percentage is null where the mean size is within the margin. Agreement between methods doesn't show that they're right.", "quantities": [{"quantity": "the free-energy barrier at 25 °C, in kJ/mol, as the largest rise from the separate reactants, their complex or an intermediate", "methods_and_checks": ["Each cluster is a free molecule, whose name gives the bond that breaks after a dash, or as atoms 1 and 2 of its SMILES, and one step's rate isn't a film's etch rate. The functionals' values are def2-TZVPD single points by PySCF 2.15.1, in SMD water unless another continuum is named, on B3LYP-D4's structures, which a learned potential proposed, and with B3LYP-D4's vibrations. Any CCSD(T) is Psi4 1.11's DLPNO, with MP2's correction to the basis limit and ωB97M-V's solvation. The separate reactants are the cluster alone, and the etchant with its waters, each at 1 mol/L but for water, which is pure. Every method's barrier is along the path whose top is the lowest found by ωB97M-V, though it may start from a minimum beside that path, and every method's highest free energy is on that same path, which needn't be the lowest by the other methods. These calculations missed their check against measurements. ωB97M-V's barriers are 13 kJ/mol (17%) off on average for molecules in water, and order 49 of 53 clearly different pairs rightly, but its differences are about as far off as the measured ones are large. Against films' etch rates it's 27 kJ/mol (30%) off for Si, Ge and their compounds, and 44 (54%) too low for metals' oxides. It orders only 24 of 35 clear pairs of films rightly, and wrongly makes nitride faster than silica in dilute HF, and Ge slower than Si in H₂O₂.", {"for": ["OH⁻"], "about": "Water's own path also runs in such a bath, so a barrier above water's doesn't mean that this etchant slows the step."}, {"for": ["H₂O₂, as an oxidant", "HO₂⁻, as an oxidant", "peracetic acid, as an oxidant"], "about": "In our oxidations by peroxides, ωB97M-V is on average 14 kJ/mol (about 12% of the barrier) above CCSD(T) at 100 highest saddles whose O–O is over 1.7 Å, by up to 49, but on average level with it at 292 shorter ones. So a barrier with a long O–O is probably too high, and its choice between two mechanisms with unlike O–O lengths is unreliable."}, {"for": ["H₂O₂, as an oxidant", "HO₂⁻, as an oxidant", "peracetic acid, as an oxidant"], "about": "The products' complex is the lowest oxidised form that was found, which may lie further steps beyond the last saddle."}], "members": [{"member": "water", "note": "Direct.", "ωB97M-V": 110.2, "PBE0-D3(BJ)": 114.2, "r²SCAN-D4": 113.3, "LC-ωPBE-D3(BJ)": 126.5, "CCSD(T)": 124.7, "ωB97M-V in C-PCM": 111.8}, {"member": "OH⁻", "note": "Associative. Its record lists a doubt.", "ωB97M-V": 73.6, "PBE0-D3(BJ)": 80.9, "r²SCAN-D4": 73.8, "LC-ωPBE-D3(BJ)": 86.4, "CCSD(T)": 82.6, "ωB97M-V in C-PCM": 70.1}, {"member": "HF", "note": "Direct.", "ωB97M-V": 97.2, "PBE0-D3(BJ)": 103.1, "r²SCAN-D4": 99.4, "LC-ωPBE-D3(BJ)": 117.0, "CCSD(T)": 111.8, "ωB97M-V in C-PCM": 103.6}, {"member": "F⁻", "note": "Direct. Its record lists a doubt.", "ωB97M-V": 78.4, "PBE0-D3(BJ)": 91.5, "r²SCAN-D4": 86.7, "LC-ωPBE-D3(BJ)": 104.4, "CCSD(T)": 89.1, "ωB97M-V in C-PCM": 76.7}, {"member": "HF₂⁻", "note": "Direct. Its record lists a doubt.", "ωB97M-V": 93.4, "PBE0-D3(BJ)": 101.7, "r²SCAN-D4": 94.8, "LC-ωPBE-D3(BJ)": 118.7, "CCSD(T)": 107.6, "ωB97M-V in C-PCM": 92.0}, {"member": "H₂O₂, as an oxidant", "note": "Oxidation in one step.", "ωB97M-V": 129.9, "PBE0-D3(BJ)": 111.3, "r²SCAN-D4": 70.8, "LC-ωPBE-D3(BJ)": 155.0, "ωB97M-V in C-PCM": 123.7}, {"member": "HO₂⁻, as an oxidant", "note": "Oxidation in several steps. Its record lists a doubt.", "ωB97M-V": 73.3, "PBE0-D3(BJ)": 66.8, "LC-ωPBE-D3(BJ)": 99.6, "CCSD(T)": 67.7, "ωB97M-V in C-PCM": 68.4}, {"member": "peracetic acid, as an oxidant", "note": "Oxidation in one step.", "ωB97M-V": 94.7, "PBE0-D3(BJ)": 84.4, "r²SCAN-D4": 58.1, "LC-ωPBE-D3(BJ)": 110.7, "ωB97M-V in C-PCM": 94.6}]}, {"quantity": "the path's highest free energy above the separate reactants at 25 °C, in kJ/mol", "methods_and_checks": ["Each cluster is a free molecule, whose name gives the bond that breaks after a dash, or as atoms 1 and 2 of its SMILES, and one step's rate isn't a film's etch rate. The functionals' values are def2-TZVPD single points by PySCF 2.15.1, in SMD water unless another continuum is named, on B3LYP-D4's structures, which a learned potential proposed, and with B3LYP-D4's vibrations. Any CCSD(T) is Psi4 1.11's DLPNO, with MP2's correction to the basis limit and ωB97M-V's solvation. The separate reactants are the cluster alone, and the etchant with its waters, each at 1 mol/L but for water, which is pure. Every method's barrier is along the path whose top is the lowest found by ωB97M-V, though it may start from a minimum beside that path, and every method's highest free energy is on that same path, which needn't be the lowest by the other methods. These calculations missed their check against measurements. ωB97M-V's barriers are 13 kJ/mol (17%) off on average for molecules in water, and order 49 of 53 clearly different pairs rightly, but its differences are about as far off as the measured ones are large. Against films' etch rates it's 27 kJ/mol (30%) off for Si, Ge and their compounds, and 44 (54%) too low for metals' oxides. It orders only 24 of 35 clear pairs of films rightly, and wrongly makes nitride faster than silica in dilute HF, and Ge slower than Si in H₂O₂.", {"for": ["OH⁻"], "about": "Water's own path also runs in such a bath, so a barrier above water's doesn't mean that this etchant slows the step."}, {"for": ["H₂O₂, as an oxidant", "HO₂⁻, as an oxidant", "peracetic acid, as an oxidant"], "about": "In our oxidations by peroxides, ωB97M-V is on average 14 kJ/mol (about 12% of the barrier) above CCSD(T) at 100 highest saddles whose O–O is over 1.7 Å, by up to 49, but on average level with it at 292 shorter ones. So a barrier with a long O–O is probably too high, and its choice between two mechanisms with unlike O–O lengths is unreliable."}, {"for": ["H₂O₂, as an oxidant", "HO₂⁻, as an oxidant", "peracetic acid, as an oxidant"], "about": "The products' complex is the lowest oxidised form that was found, which may lie further steps beyond the last saddle."}], "members": [{"member": "water", "ωB97M-V": 110.2, "PBE0-D3(BJ)": 114.2, "r²SCAN-D4": 113.3, "LC-ωPBE-D3(BJ)": 126.5, "CCSD(T)": 124.7, "ωB97M-V in C-PCM": 111.8}, {"member": "OH⁻", "ωB97M-V": 73.6, "PBE0-D3(BJ)": 80.9, "r²SCAN-D4": 73.8, "LC-ωPBE-D3(BJ)": 86.4, "CCSD(T)": 82.6, "ωB97M-V in C-PCM": 70.1}, {"member": "HF", "ωB97M-V": 97.2, "PBE0-D3(BJ)": 103.1, "r²SCAN-D4": 99.4, "LC-ωPBE-D3(BJ)": 117.0, "CCSD(T)": 111.8, "ωB97M-V in C-PCM": 103.6}, {"member": "F⁻", "ωB97M-V": 78.4, "PBE0-D3(BJ)": 91.5, "r²SCAN-D4": 86.7, "LC-ωPBE-D3(BJ)": 104.4, "CCSD(T)": 89.1, "ωB97M-V in C-PCM": 76.7}, {"member": "HF₂⁻", "ωB97M-V": 93.4, "PBE0-D3(BJ)": 101.7, "r²SCAN-D4": 94.8, "LC-ωPBE-D3(BJ)": 118.7, "CCSD(T)": 107.6, "ωB97M-V in C-PCM": 92.0}, {"member": "H₂O₂, as an oxidant", "ωB97M-V": 129.9, "PBE0-D3(BJ)": 111.3, "r²SCAN-D4": 70.8, "LC-ωPBE-D3(BJ)": 155.0, "ωB97M-V in C-PCM": 123.7}, {"member": "HO₂⁻, as an oxidant", "ωB97M-V": 73.3, "PBE0-D3(BJ)": 66.8, "LC-ωPBE-D3(BJ)": 99.6, "CCSD(T)": 67.7, "ωB97M-V in C-PCM": 68.4}, {"member": "peracetic acid, as an oxidant", "ωB97M-V": 94.7, "PBE0-D3(BJ)": 84.4, "r²SCAN-D4": 58.1, "LC-ωPBE-D3(BJ)": 110.7, "ωB97M-V in C-PCM": 94.6}]}, {"quantity": "the free energy of the whole reaction with the neutral reagent, between separate molecules with no explicit water at 25 °C, in kJ/mol", "methods_and_checks": ["Each cluster is a free molecule, whose name gives the bond that breaks after a dash, or as atoms 1 and 2 of its SMILES, and one step's rate isn't a film's etch rate. The functionals' values are def2-TZVPD single points by PySCF 2.15.1, in SMD water unless another continuum is named, on B3LYP-D4's structures, which a learned potential proposed, and with B3LYP-D4's vibrations. Any CCSD(T) is Psi4 1.11's DLPNO, with MP2's correction to the basis limit and ωB97M-V's solvation. The separate reactants are the cluster alone, and the etchant with its waters, each at 1 mol/L but for water, which is pure.", "Against eight measured equilibria, ωB97M-V's net reactions are 28 kJ/mol (109%) too favourable for the four in which HF replaces a borate's OH, and 6 (47%) off on average for the rest.", {"for": ["HF"], "about": "Against the NBS tables (Wagman et al., J. Phys. Chem. Ref. Data 11, Suppl. 2, 1982), ωB97M-V in SMD hydrates a lone HF 14 kJ/mol (43%) too weakly, and a water 4 kJ/mol (16%) too strongly, which by itself makes the side with HF too high."}], "members": [{"member": "water", "ωB97M-V": -102.6, "PBE0-D3(BJ)": -80.0, "r²SCAN-D4": -93.3, "LC-ωPBE-D3(BJ)": -88.9, "CCSD(T)": -95.8, "ωB97M-V in C-PCM": -104.9}, {"member": "HF", "ωB97M-V": -148.5, "PBE0-D3(BJ)": -123.8, "r²SCAN-D4": -140.4, "LC-ωPBE-D3(BJ)": -133.9, "CCSD(T)": -140.8, "ωB97M-V in C-PCM": -150.0}, {"member": "H₂O₂, as an oxidant", "ωB97M-V": -522.6, "PBE0-D3(BJ)": -493.9, "r²SCAN-D4": -508.5, "LC-ωPBE-D3(BJ)": -511.2, "CCSD(T)": -530.2, "ωB97M-V in C-PCM": -523.8}, {"member": "peracetic acid, as an oxidant", "ωB97M-V": -526.0, "PBE0-D3(BJ)": -494.9, "r²SCAN-D4": -502.3, "LC-ωPBE-D3(BJ)": -515.6, "CCSD(T)": -530.8, "ωB97M-V in C-PCM": -525.2}], "agreement": {"margin": 4.0, "all methods": {"on_each_member's_sign": {"agree": 4, "disagree": 0}, "on_each_pair's_order": {"agree": 5, "disagree": 1}}, "PBE0-D3(BJ) against ωB97M-V": {"on_each_member's_sign": {"agree": 4, "disagree": 0}, "on_each_pair's_order": {"agree": 5, "disagree": 0, "too_close_to_tell": 1}, "mean_difference": 26.8, "mean_absolute_difference_as_percent_of_the_mean_size": 8.2, "mean_absolute_difference_in_changes_between_members_as_percent_of_their_mean_size": 1.8}, "r²SCAN-D4 against ωB97M-V": {"on_each_member's_sign": {"agree": 4, "disagree": 0}, "on_each_pair's_order": {"agree": 5, "disagree": 0, "too_close_to_tell": 1}, "mean_difference": 13.8, "mean_absolute_difference_as_percent_of_the_mean_size": 4.2, "mean_absolute_difference_in_changes_between_members_as_percent_of_their_mean_size": 3.1}, "LC-ωPBE-D3(BJ) against ωB97M-V": {"on_each_member's_sign": {"agree": 4, "disagree": 0}, "on_each_pair's_order": {"agree": 5, "disagree": 0, "too_close_to_tell": 1}, "mean_difference": 12.5, "mean_absolute_difference_as_percent_of_the_mean_size": 3.9, "mean_absolute_difference_in_changes_between_members_as_percent_of_their_mean_size": 0.9}, "CCSD(T) against ωB97M-V": {"on_each_member's_sign": {"agree": 4, "disagree": 0}, "on_each_pair's_order": {"agree": 5, "disagree": 0, "too_close_to_tell": 1}, "mean_difference": 0.525, "mean_absolute_difference_as_percent_of_the_mean_size": 2.1, "mean_absolute_difference_in_changes_between_members_as_percent_of_their_mean_size": 3.5}, "ωB97M-V in C-PCM against ωB97M-V": {"on_each_member's_sign": {"agree": 4, "disagree": 0}, "on_each_pair's_order": {"agree": 5, "disagree": 0, "too_close_to_tell": 1}, "mean_difference": -1.05, "mean_absolute_difference_as_percent_of_the_mean_size": 0.4, "mean_absolute_difference_in_changes_between_members_as_percent_of_their_mean_size": 0.6}}}]}